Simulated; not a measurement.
{"step": "ZrCl4* + AlCl3* → AlCl4* + ZrCl3*", "face": "D0₂₃-ZrAl₃(110)", "about": "Part of a network of reactions for the thermal atomic layer deposition of ZrAl3 on itself. The slab was cut from the crystal at rev-vdW-DF2's lattice (a = 4.007, c = 17.296 Å), and is 8.6 Å thick, with its lowest 57% of atoms held and Al outermost. In rev-vdW-DF2 it had the lowest surface energy of 26 endings of 5 low-index faces that aren't polar, each in its smallest cell, at chemical potentials midway between those of the film's equilibria with its two neighbouring solids. In rev-vdW-DF2's tests of this slab with Cl, CO and an adatom, a finer k-mesh than the energies' moved an energy of adsorption by up to 0.03 eV (1.9%), a wider cell (where the site was the same) by 0.01 eV (0.7%), and more held layers by 0.05 eV (3.6%), where the percentages are of those energies' mean size. The film is taken to be this form of the crystal, though it may grow in another, or be amorphous.", "method": "Plane-wave PAW DFT in our DFT code. rev-vdW-DF2 made the structures and vibrations, from starts that learned potentials proposed, and r²SCAN+rVV10, optB88-vdW and RPBE are single points on those structures. optB88-vdW is close kin to rev-vdW-DF2, so their agreement shows little, and RPBE has no dispersion, so it binds large fragments too weakly. A star marks what is adsorbed. Each fragment is alone in its cell on a clean face, where a film that grows is crowded and rough. Energies are electronic, with no zero-point energy unless they say so. The slab is Al66Zr18, with its lowest 48 atoms held, in a cell of 1.47 nm² by 25 Å, with a dipole correction. Its k-mesh is 2×2 shifted for structures and 3×3 shifted for energies, which are extrapolated from a Gaussian smearing of 0.2 eV. Each energy had a search for lower electronic states. rev-vdW-DF2's also tested for a magnet, and the other methods have spin only where it found one. Wavenumbers are with the slab held still, so by the reduced mass the stretch of a bond to one of its atoms is too low, by up to about half where that atom is much the lighter. Reactants and products are each at their lowest found, and apart, from runs that aren't among those timed here. For a metal complex that any cycle doses, a whole silane, H2, O2, O3 and N2O, that is only among the forms in which it lands from the gas. Atoms count as bonded within 1.22 times the sum of their covalent radii plus 0.1 Å, and hollows of different stacking aren't told apart.", "search": "The learned potential PET-MAD began 18 scans and 40 guesses with the bonds half made, and refined the lowest, which it also tried at 24 other places. Another learned potential climbed from 32 copies of the lowest tops. DFT tried 2 of the lowest paths, and a lower one may exist. Moves between sites and conformers are taken to be faster than the step. One calculator jumped between all these structures, which is the likely cause of any warning on its trajectory's energy.", "known_errors": ["Against 15 barriers of small molecules on Ru, Rh, Ir and NiAl, derived from measurements (three are those of functionals that match molecular beams, one of them RPBE), the mean absolute error was 0.41 eV (46% of the mean size) in rev-vdW-DF2, 0.50 (55%) in r²SCAN+rVV10, 0.35 (39%) in optB88-vdW and 0.16 (18%) in RPBE. On average rev-vdW-DF2 put the 7 from the gas 0.56 eV (77%) too low, the 5 splittings on the surface 0.29 eV (31%) too low and the 3 recombinations 0.28 eV (22%) too high. In rev-vdW-DF2, 29 differences between them of over 0.2 eV (0.87 on average) were 58% off, and 86% had the right sign. So rev-vdW-DF2 missed our pass mark (0.2 eV and 25%, with differences under 50% off and 85% right in sign). RPBE met it. Trends between faces are barely tested. No measured case had a halogen, a precursor or a large ligand, or was on Mo or a silicide.", "In all 26 whole reactions that were checked against tabulated enthalpies (of metal halides, carbonyls and RuO₄), all four methods put the way from the gaseous precursor to the film too far uphill, by a mean 1.6 to 1.9 eV a molecule (47% to 57% of the mean size). Their spread doesn't show this error, and how it's shared among the steps is unknown.", "A random 162 steps were searched again on PET-MAD alone, about three times as hard and from another seed. In rev-vdW-DF2 its top was over 0.1 eV lower (about 14% of a typical barrier) in 24, and that much higher in 11. Only 10 of the lower ones were converged saddles that lead to the products, and those were at most 0.5 eV lower.", "As a test of the program alone, VASP made r²SCAN+rVV10 single points on the same structures for 1099 steps of smaller fragments without spin. Its barriers differed from our DFT code's by a mean 0.004 eV (0.6% of their mean size), and by at most 0.03."], "outcome": "The top is a saddle that was converged on DFT's forces, with a negative curvature along its mode. DFT relaxations from its two sides gave the structures before and after it. Those could stop at 0.05 eV/Å, so either may be a shelf and no true minimum.", "top_above_the_reactants_eV": {"rev-vdW-DF2": 1.86, "r²SCAN+rVV10": 2.05, "optB88-vdW": 1.89, "RPBE": 2.19, "range": "0.33 eV, 17% of their mean size (0.19 eV without RPBE)"}, "reaction_energy_eV": {"rev-vdW-DF2": 0.89, "r²SCAN+rVV10": 1.01, "optB88-vdW": 0.92, "RPBE": 0.93, "range": "0.12 eV, 13% of their mean size (0.12 eV without RPBE)", "signs": "agree"}, "rates": {"about": "By transition-state theory, at kT/h over the highest in free energy of the top and the two sides, with no tunnelling, diffusion or count of equivalent paths. Where two fragments meet, a constant is per site, and is to be multiplied by both coverages. The adsorbate's atoms vibrate harmonically on a rigid slab, with imaginary modes and those under 50 cm⁻¹ raised to that, which understates the entropy of what is loosely bound.", "°C": [200, 300, 400], "forward": {"rev-vdW-DF2_zero_point_change_to_the_top_eV": -0.01, "rev-vdW-DF2_prefactor_over_the_top_at_300_°C_per_s": "2.6e+12", "log10_rate_constant_per_s": {"rev-vdW-DF2": [-7.2, -3.8, -1.4], "r²SCAN+rVV10": [-9.3, -5.5, -2.8], "optB88-vdW": [-7.6, -4.1, -1.6], "RPBE": [-10.8, -6.7, -3.9], "range": [3.6, 2.9, 2.5], "range_without_RPBE": [2.1, 1.7, 1.4]}}, "backward": {"rev-vdW-DF2_zero_point_change_to_the_top_eV": 0.0, "rev-vdW-DF2_prefactor_over_the_top_at_300_°C_per_s": "1.2e+12", "log10_rate_constant_per_s": {"rev-vdW-DF2": [1.8, 3.6, 4.9], "r²SCAN+rVV10": [1.0, 3.0, 4.3], "optB88-vdW": [1.8, 3.6, 4.8], "RPBE": [-1.4, 1.0, 2.6], "range": [3.2, 2.6, 2.3], "range_without_RPBE": [0.8, 0.6, 0.6]}}}, "in_rev-vdW-DF2": {"apart": {"ZrCl4*": "Zr to 4 Al and 1 Zr; Cl to 1 Al (×4)", "AlCl3*": "Al to 4 Al and 1 Zr; Cl to 1 Al (×2)", "AlCl4*": "Al to 4 Al and 1 Zr; Cl to 1 Al (×4)", "ZrCl3*": "Zr to 4 Al and 1 Zr; Cl to 1 Al (×3)"}, "along_the_path": {"before": {"eV_against_the_top_on_the_structures_mesh": -0.39, "parting_Zr1–Cl3_Å": 2.54, "forming_Cl3–Al6_Å": 3.35, "bonded": "Zr to 5 Al and 1 Zr; Cl to 1 Zr; Cl to 1 Al (×5); Al to 4 Al and 1 Zr"}, "top": {"eV_against_the_top_on_the_structures_mesh": 0.0, "parting_Zr1–Cl3_Å": 3.18, "forming_Cl3–Al6_Å": 2.59, "bonded": "Zr to 5 Al and 1 Zr; Cl to 1 Zr; Cl to 1 Al (×5); Al to 4 Al and 1 Zr"}, "after": {"eV_against_the_top_on_the_structures_mesh": -0.56, "parting_Zr1–Cl3_Å": 4.3, "forming_Cl3–Al6_Å": 2.25, "bonded": "Zr to 5 Al; Cl to 1 Al and 1 Zr; Cl to 1 Al (×4); Al to 3 Al and 1 Zr; Cl to 2 Al"}}, "at_the_top": {"bonds_to_the_slab_Å": {"Zr1–Al(s)": [2.82, 2.94, 3.04, 3.09, 3.19], "Zr1–Zr(s)": [3.7], "Cl2–Zr(s)": [2.75], "Cl3–Al(s)": [2.39], "Cl5–Al(s)": [2.38], "Al6–Zr(s)": [2.88], "Al6–Al(s)": [2.93, 2.95, 2.96, 2.98], "Cl7–Al(s)": [2.34], "Cl8–Al(s)": [2.36], "Cl9–Al(s)": [2.36]}, "own_bonds_Å": {"Zr1–Cl2": 2.58, "Zr1–Cl3": 3.18, "Zr1–Cl4": 2.38, "Zr1–Cl5": 2.6, "Cl3–Al6": 2.59, "Al6–Cl7": 2.4, "Al6–Cl8": 2.39, "Al6–Cl9": 2.39}, "bader_charge_e": -2.54, "bader_charges_e": {"Zr1": 1.58, "Cl2": -0.71, "Cl3": -0.82, "Cl4": -0.61, "Cl5": -0.76, "Al6": 1.34, "Cl7": -0.85, "Cl8": -0.84, "Cl9": -0.85}, "work_function_eV": {"clean": 4.21, "with_it": 4.86}, "d_band_centre_of_the_bonded_atoms_when_clean_eV": 1.24, "largest_move_of_a_slab_atom_Å": 0.33, "wavenumbers_cm-1": "121i 45 49 54 67 70 86 90 95 129 140 143 148 156 173 176 181 185 191 198 209 233 255 264 300 310 352", "structure_Å": "Zr1 0.00 0.00 1.38; Cl2 1.65 1.98 1.47; Cl3 -1.38 2.66 2.43; Cl4 -1.48 -0.95 2.97; Cl5 2.24 -1.06 2.15; Al6 -1.32 5.05 1.43; Cl7 -1.45 7.34 2.13; Cl8 0.87 5.07 2.37; Cl9 -3.60 5.01 2.16; Zr(s) 1.72 1.92 -1.27; Al(s) -0.12 -0.19 -1.43; Al(s) -2.68 0.30 -0.02; Al(s) -1.00 2.44 0.08; Al(s) 0.46 -2.67 -0.30; Al(s) 2.54 -0.79 -0.20; Zr(s) -1.15 4.80 -1.43; Al(s) 1.28 4.61 0.09; Al(s) -3.82 5.34 -0.17; Al(s) -1.74 7.46 -0.18"}}, "notes": ["Past the top further bonds part, to give AlCl3* + ZrCl3* + Cl*, so the path doesn't end at the equation's products, and any backward rate follows only from detailed balance."], "run_times": ["a search for a fragment's poses with the learned potential PET-MAD (89 atoms): 1,298 s on 16 vCPUs (Intel Xeon).", "a search for a step's saddles with the learned potential PET-MAD (93 atoms): 3,333 s on 16 vCPUs (Intel Xeon).", "rev-vdW-DF2 search for a saddle and its ends in our DFT code, with the learned potential PET-MAD choosing the steps (93 atoms): 1,967 s on 16 vCPUs (AMD EPYC).", "rev-vdW-DF2 relaxation of a slab in our DFT code (84 atoms): 34 s on 16 vCPUs (Intel Xeon).", "rev-vdW-DF2 single point on a slab in our DFT code, with a search for lower electronic states, 3 runs (84 to 93 atoms): 63 to 272 s each on 16 vCPUs (AMD EPYC, Intel Xeon).", "r²SCAN+rVV10 single point on a slab in our DFT code, with a search for lower electronic states, 2 runs (84 to 93 atoms): 99 to 181 s each on 16 vCPUs (AMD EPYC).", "optB88-vdW single point on a slab in our DFT code, with a search for lower electronic states, 2 runs (84 to 93 atoms): 38 to 56 s each on 16 vCPUs (AMD EPYC).", "RPBE single point on a slab in our DFT code, with a search for lower electronic states, 2 runs (84 to 93 atoms): 28 to 31 s each on 16 vCPUs (AMD EPYC).", "searches for saddles and their ends with a learned potential, and not DFT (93 atoms): 29 s on one shared H100.", "rev-vdW-DF2 force constants of an adsorbate by finite differences in our DFT code, 2 runs (93 atoms): 385 to 752 s each on 16 vCPUs (Intel Xeon)."]}